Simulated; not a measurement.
{"formula": "ZrNiZnAl", "space_group": "F-43m", "property": "plasma frequency and Fermi velocity", "method": {"name": "r²SCAN", "program": "The DFT code and BoltzTraP2 26.3.1", "known_error": "In our tests on 28 metals, its plasma frequencies missed the measured ones by 13% in the median and were mostly too high, most of all in the magnets Fe and FeSn, at 1.7 and 2.6 times the measured."}, "notes": ["BoltzTraP2 interpolated the bands from 120 irreducible k-points. The sums over the Fermi surface are at 300 K, without spin–orbit coupling. The plasma frequency is Drude's, unscreened. All electrons are taken to have one mean free path λ, which isn't calculated. Correlations that make electrons heavier are left out."], "structure": {"cell": {"a": 6.216}, "sites": [["Zr", "4a", 0, 0, 0], ["Ni", "4c", 0.25, 0.25, 0.25], ["Zn", "4d", 0.75, 0.75, 0.75], ["Al", "4b", 0.5, 0.5, 0.5]], "relaxed_in": "r²SCAN", "starting_structure": "a calculated one from the Alexandria database"}, "values": {"plasma_frequency_eV": 5.07, "rms_fermi_velocity_1e5_m_per_s": 6.43, "resistivity_times_mean_free_path_1e-16_ohm_m2": 12.5}, "ground_state": {"method": "r²SCAN", "program": "dft", "energy_above_hull_meV_per_atom": 95, "magnetic_order": "none"}, "notes_on_the_results": {"notes": ["On their own k-mesh, these sums have 0.36 states per eV and atom at the Fermi level."]}, "run_times": {"this_property": ["r²SCAN single point with band energies, 3 runs (4 atoms, 9×9×9 k-mesh): from 7 s (bands at 56 k-points) to 20 s (bands at 320 k-points) on 4 vCPUs (Intel Xeon), summing to 36 s.", "BoltzTraP2, band interpolation and Boltzmann transport, 2 runs (4 atoms, 1 band): 5 s (56 irreducible k-points) and 5 s (120 irreducible k-points) on 4 vCPUs (AMD EPYC).", "Together these used 3.1 vCPU-minutes."]}}